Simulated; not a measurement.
{"material": "amorphous SiO₂/largely crystalline HfO₂ with an oxide layer of 75% Mg and 25% B", "family": "dipole layers between amorphous silica and largely crystalline hafnia", "design": {"dopant": "Mg", "codopant": "B", "share": 25}, "added_cations_1e14_per_cm2": {"B": 1.81, "Mg": 5.44}, "method": "Learned potentials made this structure. NEP89 quenched the two films, and PET-MAD relaxed them, and then, with every mass set to 25 u, melted the middle of the stack at 5000 K, held it at 3200 K for 4.5 ps, cooled it to 1400 K in 9 ps and then to 100 K, and relaxed it. r²SCAN at 500 eV (PAW, Γ point, dipole correction) then relaxed it for up to 12 steps, towards 0.12 eV/Å. Atoms tagged 0 stayed where the potentials put them, and those tagged 2 moved as one body. The undoped stacks' and crystalline oxides' values were calculated beforehand in the DFT code, with the same PAW files. A threshold shift is the vacuum step of a blank, which is the same stack with a layer of HfO₂, less this stack's.", "check_against_measurements": "This method missed its check: for six elements, differences between mean shifts were 0.32 V off, where 0.25 was allowed and predicting no change gives 0.44. That supports a large change's direction, and not its size. The other quantities are unchecked.", "limits": "There is no silicon channel, gate metal or fixed charge, and the layer was put at the interface by hand. The potentials have no explicit long-range electrostatics. PET-MAD's energies favour large dipoles more than r²SCAN's do, so it probably exaggerates differences between layers. The slab's free faces can set its gap. The melt's height is fixed by an assumed volume for each oxide, which the added thickness mostly repeats.", "note": "This is one small glass. Its step scatters from glass to glass by 0.6 to 1.2 V, depending on the layer, so only the mean of many is a prediction. A state's shares are as the DFT code divides it among the atoms, and another division would give other shares.", "zero_of_the_shifts": "The blank only adds HfO₂ to HfO₂, which should shift nothing, yet its vacuum step lies 0.26 ± 0.05 V from that of the stack with no layer, for an unknown cause. So the zero of these shifts is unsure by about that much, and those from the blank were mostly more negative than the measured ones. This layer's mean shift is negative from the blank and positive from the stack with no layer, so the calculation doesn't show which way it moves a threshold.", "threshold_shift_of_all_cells_V": {"mean": -0.248, "standard_error": 0.075, "cells": 127, "mean_from_the_stack_with_no_layer": 0.017}, "r2SCAN": {"vacuum_step_hafnia_less_silica_eV": -2.673, "slab_gap_eV": 2.599, "highest_filled_state_shares": {"O": 0.94, "Si": 0.04, "Hf": 0.0, "Mg": 0.02, "B": 0.0}, "lowest_empty_state_shares": {"O": 0.39, "Si": 0.0, "Hf": 0.61, "Mg": 0.0, "B": 0.0}, "threshold_shift_V": 1.148, "largest_force_left_eV_per_angstrom": 0.074, "dopants": {"B": {"effective_coordination_number": 2.95, "oxygen_bond_angstrom": 1.378, "share_of_its_oxygens_on_Si": 0.5, "share_of_its_oxygens_on_Hf": 0.67}, "Mg": {"effective_coordination_number": 3.89, "oxygen_bond_angstrom": 1.972, "share_of_its_oxygens_on_Si": 0.68, "share_of_its_oxygens_on_Hf": 0.59}}, "Si_O_Si_bridges": 38, "oxygens_on_one_Si": 20, "O_O_bonds": 0}, "structure_from_the_learned_potentials": {"cell_angstrom": [10.5, 10.5, 28.0], "elements": "O Si Si O O O Si O O O O Si O Si Si O Si Si O O O Si Si O O O O O O O O O Si O O O Si Si O O O Si O O O O Si O Si O Si O O O O Si O O Si Si O O Si Si O O Si O Si O O O Hf O O Hf O O Hf O O O Hf Hf Hf O O Hf O O Hf O O Hf O O O Hf O O O O O O Hf Hf O O O O O O O O O O O Hf Hf O O O O O O Hf Hf O O Hf O O Hf Hf Hf O O O O Hf O Hf Hf Hf Mg O Mg Mg O O B O O O O Mg Mg O Mg O B", "tags": "11011110011110101111101110110111100101000000001100000110011111001001000012212211222112212211122211111112211121121222122111212212221122222111122111111111111111111", "positions_angstrom": [[1.491, 2.458, 9.578], [1.8, 9.527, 9.096], [0.545, 3.571, 8.746], [8.458, 3.601, 12.467], [2.126, 8.845, 10.566], [10.033, 0.553, 14.138], [2.905, 0.022, 15.536], [4.433, 6.752, 5.159], [5.133, 9.379, 5.655], [8.999, 9.577, 10.548], [4.852, 5.465, 9.387], [3.392, 7.844, 10.53], [9.03, 8.71, 15.439], [8.955, 9.348, 6.795], [4.735, 6.705, 13.097], [5.259, 4.156, 5.215], [0.708, 10.396, 13.28], [10.007, 7.922, 14.398], [3.05, 10.37, 8.549], [4.28, 0.9, 15.241], [10.396, 4.392, 9.918], [8.358, 6.497, 8.049], [4.545, 10.237, 9.076], [7.965, 8.159, 12.73], [5.156, 3.037, 15.14], [4.256, 7.725, 7.596], [0.716, 7.533, 15.435], [3.698, 7.0, 11.878], [6.817, 6.023, 7.973], [1.026, 0.841, 11.981], [0.23, 8.781, 13.189], [5.407, 8.151, 13.335], [6.244, 0.933, 10.9], [9.848, 2.943, 7.771], [9.446, 10.3, 8.009], [4.622, 8.772, 9.928], [4.066, 5.213, 5.593], [0.697, 1.356, 10.462], [5.896, 3.523, 7.625], [5.955, 1.586, 5.7], [10.474, 4.151, 5.482], [6.244, 3.152, 6.079], [1.408, 8.662, 7.832], [2.59, 8.597, 5.592], [10.284, 9.016, 5.87], [8.441, 7.936, 7.369], [6.706, 9.072, 12.977], [9.592, 1.658, 10.261], [6.064, 0.06, 6.313], [7.864, 3.404, 5.893], [1.165, 8.214, 6.299], [2.559, 4.74, 5.145], [1.379, 4.453, 7.648], [7.356, 0.924, 9.706], [2.102, 10.371, 14.144], [1.242, 4.994, 6.097], [0.971, 6.608, 6.128], [2.778, 6.77, 9.456], [8.666, 3.366, 14.038], [8.884, 0.255, 9.539], [6.152, 2.137, 11.994], [6.988, 4.13, 9.949], [9.262, 3.897, 6.557], [3.867, 6.323, 8.386], [4.801, 0.881, 10.184], [5.434, 0.229, 7.813], [4.122, 8.143, 5.998], [0.717, 0.061, 9.543], [6.134, 4.733, 8.686], [9.126, 5.378, 7.199], [7.634, 10.082, 6.156], [3.843, 5.244, 7.192], [5.756, 5.123, 15.375], [5.589, 7.808, 21.038], [5.587, 0.031, 20.845], [0.151, 2.69, 16.586], [9.088, 7.807, 21.037], [7.34, 5.321, 22.799], [0.278, 7.509, 17.524], [7.25, 3.975, 19.31], [9.091, 0.031, 20.845], [0.338, 2.881, 22.849], [9.088, 4.028, 22.426], [8.84, 5.11, 18.737], [8.455, 0.19, 15.307], [3.837, 5.322, 22.8], [9.086, 2.557, 21.037], [4.01, 7.878, 17.724], [3.837, 8.13, 22.852], [7.338, 2.88, 22.855], [9.14, 0.014, 18.615], [0.308, 1.215, 19.184], [6.338, 10.063, 11.757], [9.09, 9.278, 22.428], [0.339, 8.13, 22.851], [0.339, 0.072, 22.802], [9.097, 8.53, 18.384], [2.337, 5.11, 18.703], [5.848, 8.712, 18.053], [7.61, 10.023, 17.062], [7.298, 6.559, 18.989], [7.374, 1.056, 19.139], [2.28, 6.677, 17.274], [0.337, 5.322, 22.8], [2.089, 4.028, 22.426], [7.56, 7.889, 17.202], [3.926, 6.56, 19.254], [5.216, 6.393, 16.945], [7.338, 0.07, 22.802], [3.665, 9.489, 18.787], [3.984, 6.257, 14.494], [9.09, 5.281, 20.842], [6.806, 10.176, 14.209], [2.089, 0.03, 20.845], [5.589, 5.282, 20.843], [5.589, 2.557, 21.039], [9.154, 3.453, 17.598], [5.589, 4.028, 22.426], [7.338, 6.693, 21.326], [5.584, 1.615, 17.116], [7.789, 2.108, 14.659], [0.333, 6.179, 19.111], [2.089, 2.556, 21.037], [9.633, 0.956, 16.856], [3.838, 2.881, 22.852], [3.838, 1.441, 21.328], [5.643, 5.1, 18.698], [7.339, 8.129, 22.854], [2.087, 5.281, 20.843], [2.089, 9.277, 22.427], [1.382, 3.846, 17.545], [8.735, 6.617, 9.589], [0.337, 6.692, 21.325], [5.589, 9.278, 22.428], [0.337, 1.442, 21.326], [2.088, 7.808, 21.035], [3.838, 0.072, 22.803], [3.864, 1.335, 19.231], [3.966, 4.067, 18.575], [2.095, 0.318, 18.703], [6.483, 4.298, 16.991], [7.337, 1.442, 21.328], [3.838, 6.693, 21.325], [5.463, 0.168, 18.697], [6.506, 4.068, 11.823], [3.303, 8.99, 16.02], [8.831, 3.574, 10.487], [6.023, 1.507, 13.812], [2.086, 0.9, 16.666], [9.34, 6.451, 14.092], [8.191, 6.051, 14.685], [7.193, 6.769, 15.321], [0.97, 9.247, 18.187], [9.101, 6.359, 17.116], [7.827, 4.703, 14.67], [2.563, 7.242, 15.294], [8.773, 7.818, 11.001], [5.738, 5.422, 13.015], [7.265, 2.681, 17.812], [10.108, 3.358, 14.797], [4.958, 1.937, 15.946]]}, "structure_after_r2SCAN": {"cell_angstrom": [10.5, 10.5, 28.0], "elements": "O Si Si O O O Si O O O O Si O Si Si O Si Si O O O Si Si O O O O O O O O O Si O O O Si Si O O O Si O O O O Si O Si O Si O O O O Si O O Si Si O O Si Si O O Si O Si O O O Hf O O Hf O O Hf O O O Hf Hf Hf O O Hf O O Hf O O Hf O O O Hf O O O O O O Hf Hf O O O O O O O O O O O Hf Hf O O O O O O Hf Hf O O Hf O O Hf Hf Hf O O O O Hf O Hf Hf Hf Mg O Mg Mg O O B O O O O Mg Mg O Mg O B", "tags": "11011110011110101111101110110111100101000000001100000110011111001001000012212211222112212211122211111112211121121222122111212212221122222111122111111111111111111", "positions_angstrom": [[1.551, 2.472, 9.466], [1.797, 9.57, 9.062], [0.545, 3.571, 8.746], [8.498, 3.879, 12.4], [2.13, 8.901, 10.534], [10.228, 0.923, 14.039], [3.154, 0.468, 15.397], [4.433, 6.752, 5.159], [5.133, 9.379, 5.655], [8.948, 9.651, 10.518], [4.857, 5.468, 9.392], [3.412, 7.933, 10.495], [9.197, 9.132, 15.359], [8.955, 9.348, 6.795], [4.862, 6.987, 13.049], [5.259, 4.156, 5.215], [0.898, 10.723, 13.208], [10.178, 8.315, 14.335], [3.044, 10.436, 8.55], [4.542, 1.332, 15.09], [10.457, 4.392, 9.944], [8.358, 6.497, 8.049], [4.542, 10.317, 9.08], [8.107, 8.356, 12.735], [5.311, 3.516, 15.034], [4.256, 7.725, 7.596], [0.923, 8.051, 15.373], [3.758, 7.208, 11.898], [6.817, 6.023, 7.973], [1.214, 1.074, 11.876], [0.401, 9.136, 13.116], [5.546, 8.423, 13.312], [6.285, 1.102, 10.825], [9.848, 2.943, 7.771], [9.446, 10.3, 8.009], [4.644, 8.862, 9.92], [4.066, 5.213, 5.593], [0.742, 1.425, 10.37], [5.896, 3.523, 7.625], [5.955, 1.586, 5.7], [10.474, 4.151, 5.482], [6.244, 3.152, 6.079], [1.408, 8.662, 7.832], [2.59, 8.597, 5.592], [10.284, 9.016, 5.87], [8.441, 7.936, 7.369], [6.872, 9.317, 12.951], [9.626, 1.709, 10.249], [6.064, 0.06, 6.313], [7.864, 3.404, 5.893], [1.165, 8.214, 6.299], [2.559, 4.74, 5.145], [1.379, 4.453, 7.648], [7.382, 1.056, 9.62], [2.308, 10.766, 14.043], [1.242, 4.994, 6.097], [0.971, 6.608, 6.128], [2.814, 6.796, 9.487], [8.78, 3.728, 13.958], [8.886, 0.325, 9.504], [6.215, 2.328, 11.902], [7.021, 4.164, 9.921], [9.262, 3.897, 6.557], [3.867, 6.323, 8.386], [4.818, 0.982, 10.165], [5.434, 0.229, 7.813], [4.122, 8.143, 5.998], [0.697, 0.08, 9.534], [6.134, 4.733, 8.686], [9.126, 5.378, 7.199], [7.634, 10.082, 6.156], [3.843, 5.244, 7.192], [5.942, 5.563, 15.287], [5.869, 8.392, 20.903], [5.868, 0.615, 20.71], [0.372, 3.199, 16.478], [9.368, 8.391, 20.902], [7.62, 5.905, 22.664], [0.521, 8.061, 17.434], [7.519, 4.521, 19.198], [9.371, 0.615, 20.71], [0.618, 3.464, 22.714], [9.368, 4.612, 22.291], [9.106, 5.632, 18.622], [8.66, 0.633, 15.211], [4.118, 5.906, 22.665], [9.366, 3.141, 20.902], [4.273, 8.398, 17.582], [4.118, 8.714, 22.717], [7.618, 3.464, 22.72], [9.426, 0.532, 18.487], [0.587, 1.81, 19.048], [6.436, 10.27, 11.734], [9.37, 9.861, 22.293], [0.619, 8.714, 22.716], [0.619, 0.656, 22.667], [9.333, 9.046, 18.262], [2.576, 5.65, 18.568], [6.103, 9.227, 17.937], [7.854, 10.551, 17.001], [7.566, 7.089, 18.87], [7.654, 1.613, 19.019], [2.527, 7.205, 17.163], [0.617, 5.906, 22.665], [2.369, 4.611, 22.291], [7.797, 8.381, 17.079], [4.178, 7.118, 19.134], [5.485, 6.91, 16.852], [7.618, 0.654, 22.667], [3.926, 10.04, 18.614], [4.149, 6.583, 14.481], [9.37, 5.865, 20.707], [7.032, 10.453, 14.156], [2.369, 0.614, 20.71], [5.869, 5.866, 20.709], [5.869, 3.141, 20.904], [9.387, 3.972, 17.469], [5.869, 4.612, 22.292], [7.618, 7.277, 21.191], [5.809, 2.088, 16.976], [7.896, 2.481, 14.599], [0.603, 6.736, 19.009], [2.369, 3.14, 20.902], [9.901, 1.44, 16.725], [4.119, 3.465, 22.718], [4.118, 2.025, 21.193], [5.889, 5.637, 18.583], [7.619, 8.713, 22.719], [2.368, 5.865, 20.708], [2.369, 9.861, 22.292], [1.615, 4.382, 17.416], [8.747, 6.626, 9.591], [0.618, 7.276, 21.19], [5.869, 9.862, 22.293], [0.617, 2.026, 21.192], [2.368, 8.392, 20.9], [4.118, 0.655, 22.668], [4.145, 1.876, 19.101], [4.206, 4.616, 18.497], [2.369, 0.879, 18.567], [6.659, 4.746, 16.904], [7.618, 2.026, 21.193], [4.118, 7.277, 21.191], [5.742, 0.685, 18.555], [6.541, 4.281, 11.781], [3.553, 9.443, 15.874], [8.846, 3.644, 10.45], [6.143, 1.727, 13.717], [2.378, 1.372, 16.526], [9.606, 6.799, 14.106], [8.419, 6.422, 14.639], [7.437, 7.156, 15.266], [1.177, 9.823, 18.117], [9.373, 6.868, 17.021], [8.008, 5.089, 14.588], [2.759, 7.699, 15.167], [8.801, 7.885, 10.956], [5.885, 5.728, 12.958], [7.514, 3.197, 17.699], [10.243, 3.728, 14.674], [5.169, 2.419, 15.82]]}, "run_times": ["melt and quench of 2 cells with the learned potential PET-MAD, 64 runs (161 atoms): 2,740 to 5,607 s each on 4 vCPUs (AMD EPYC, Intel Xeon).", "r²SCAN relaxation, 128 runs (161 atoms): 110 to 922 s each on 16 vCPUs (AMD EPYC, Intel Xeon).", "HSE06 single point, 4 runs (161 atoms): 529 to 701 s each on 16 vCPUs (AMD EPYC, Intel Xeon)."]}